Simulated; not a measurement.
{"formula": "C12H8N4NiO2", "space_group": "P2_1/c", "property": "electric field gradients and quadrupole couplings", "method": {"name": "r²SCAN+rVV10", "program": "our DFT code", "known_error": "In our tests on 74 crystals, none a known magnet or with a U, 83 quadrupole couplings lay typically 10% from the measured ones, but small ones can be far off, and in four salts with nearly degenerate d orbitals Fe's Mössbauer splittings were mostly 1.6 to 3 times too large."}, "notes": ["The gradients are for atoms at rest. Vzz is the tensor's principal value of largest size. A coupling is the size of eQVzz/h, for the isotope's tabulated quadrupole moment Q (Stone, IAEA, INDC(NDS)-0833, 2021). A site's number counts its element's sites in the structure's order.", "The gradient at Ni is less sure than the known error says. In our repeats of gradients over 0.3 × 10²¹ V/m² that passed our other checks, our DFT code's and VASP's sizes differed by over a quarter at 17 of 48 sites of Ni and 12 of 44 of Ir, against 4% of all others.", "The gradients are those of the magnetic state, whose order, uneven filling of the orbitals or slight distortion can give a site a gradient or an asymmetry that the structure's symmetry forbids. Where it makes a site's atoms differ, the largest is given. An NQR line leaves out the hyperfine field of that order, which would split it.", "Our tests had no ²H, and no ¹⁴N in a molecule. Where water or a CH₃, NH₃ or NH₄ group turns, a measured coupling is an average, and can be far smaller.", "The remaining notes are on the crystal's structure and ground state.", "Without a U, the gap in r²SCAN+rVV10 of a compound with moments on an open d shell can be several times too narrow.", "r²SCAN+rVV10 can choose the wrong magnetic order, or give one to a crystal that really has none."], "caution": "Some of these results are doubtful; see the notes after them.", "structure": {"cell": {"a": 4.826, "b": 10.552, "c": 10.779, "beta": 92.43}, "sites": [["Ni", "2a", 0, 0, 0], ["C", "4e", 0.0908, 0.2427, 0.145], ["C", "4e", 0.2234, 0.1724, 0.7254], ["C", "4e", 0.2455, 0.0735, 0.2618], ["C", "4e", 0.3777, 0.2179, 0.8277], ["C", "4e", 0.3896, 0.1516, 0.3451], ["C", "4e", 0.4593, 0.6307, 0.5897], ["O", "4e", 0.1979, 0.6501, 0.5806], ["N", "4e", 0.1001, 0.117, 0.1619], ["N", "4e", 0.4093, 0.0375, 0.9632], ["H", "4e", 0.0245, 0.7259, 0.9378], ["H", "4e", 0.2095, 0.0714, 0.7086], ["H", "4e", 0.2483, 0.5285, 0.7734], ["H", "4e", 0.5103, 0.1115, 0.4227]], "relaxed_in": "r²SCAN+rVV10", "starting_structure": "a measured one from the Crystallography Open Database"}, "values": {"sites": {"Ni": {"Vzz_1e21_V_per_m2": 3.26, "asymmetry": 0.74, "isotope": "61Ni", "quadrupole_coupling_size_MHz": 12.8, "highest_NQR_line_MHz": 6.94}, "C1": {"Vzz_1e21_V_per_m2": 3.14, "asymmetry": 0.8}, "C2": {"Vzz_1e21_V_per_m2": 2.75, "asymmetry": 0.13}, "C3": {"Vzz_1e21_V_per_m2": 2.87, "asymmetry": 0.76}, "C4": {"Vzz_1e21_V_per_m2": 3.47, "asymmetry": 0.24}, "C5": {"Vzz_1e21_V_per_m2": 2.6, "asymmetry": 0.2}, "C6": {"Vzz_1e21_V_per_m2": 2.2, "asymmetry": 0.7}, "O": {"Vzz_1e21_V_per_m2": 11.3, "asymmetry": 0.8, "isotope": "17O", "quadrupole_coupling_size_MHz": 6.99, "highest_NQR_line_MHz": 1.91}, "N1": {"Vzz_1e21_V_per_m2": -7.33, "asymmetry": 0.23, "Vzz_axis": "at 58° to its shortest bond (to C)", "isotope": "14N", "quadrupole_coupling_size_MHz": 3.62, "highest_NQR_line_MHz": 2.93}, "N2": {"Vzz_1e21_V_per_m2": 7.56, "asymmetry": 0.3, "Vzz_axis": "at 51° to its shortest bond (to C)", "isotope": "14N", "quadrupole_coupling_size_MHz": 3.74, "highest_NQR_line_MHz": 3.08}, "H1": {"Vzz_1e21_V_per_m2": 2.76, "asymmetry": 0.06, "isotope": "2H", "quadrupole_coupling_size_MHz": 0.19, "highest_NQR_line_MHz": 0.146}, "H2": {"Vzz_1e21_V_per_m2": 2.88, "asymmetry": 0.06, "isotope": "2H", "quadrupole_coupling_size_MHz": 0.199, "highest_NQR_line_MHz": 0.152}, "H3": {"Vzz_1e21_V_per_m2": 2.8, "asymmetry": 0.05, "isotope": "2H", "quadrupole_coupling_size_MHz": 0.194, "highest_NQR_line_MHz": 0.148}, "H4": {"Vzz_1e21_V_per_m2": 2.91, "asymmetry": 0.07, "isotope": "2H", "quadrupole_coupling_size_MHz": 0.201, "highest_NQR_line_MHz": 0.154}}}, "ground_state": {"method": "r²SCAN+rVV10", "program": "our DFT code", "energy_above_hull_meV_per_atom": 233, "magnetic_order": "antiferromagnetic"}, "notes_on_the_results": {"notes": ["By Löwdin's projections, N1's p orbital along the axis of Vzz holds 1.56 electrons, and the two across it 1.18 each on average; N2's p orbital along the axis of Vzz holds 1.03 electrons, and the two across it 1.44 each on average. These counts move charge from anions to cations, so they compare only between sites with like neighbours, and to about 0.03 electron. In our tests such counts followed large changes of a gradient, but not always those of about 10%.", "Where the asymmetry is near 1, Vzz's sign and axis say little."]}, "run_times": {"this_property": ["Our DFT code, r²SCAN+rVV10 single point with electric field gradients (108 atoms, 36 k-points, spin-polarised): 95 s on 16 vCPUs (AMD EPYC).", "Our DFT code, r²SCAN+rVV10 single point (108 atoms, 36 k-points, spin-polarised): 1.9 min on 16 vCPUs (AMD EPYC).", "Together these used 56 vCPU-minutes."]}}